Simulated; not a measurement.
{"formula": "Sc2IrPd", "space_group": "P4/mmm", "property": "plasma frequency and Fermi velocity", "method": {"name": "r²SCAN", "program": "The DFT code and BoltzTraP2 26.3.1", "known_error": "In our tests on 28 metals, its plasma frequencies missed the measured ones by 13% in the median and were mostly too high, most of all in the magnets Fe and FeSn, at 1.7 and 2.6 times the measured."}, "notes": ["BoltzTraP2 interpolated the bands from 660 irreducible k-points. The sums over the Fermi surface are at 300 K, without spin–orbit coupling. The plasma frequency is Drude's, unscreened. All electrons are taken to have one mean free path λ, which isn't calculated. Correlations that make electrons heavier are left out."], "structure": {"cell": {"a": 3.181, "c": 6.799}, "sites": [["Sc", "2g", 0, 0, 0.2427], ["Ir", "1c", 0.5, 0.5, 0], ["Pd", "1d", 0.5, 0.5, 0.5]], "relaxed_in": "r²SCAN", "starting_structure": "a calculated one from the Open Quantum Materials Database"}, "values": {"plasma_frequency_eV": 5.27, "rms_fermi_velocity_1e5_m_per_s": 6.21, "resistivity_times_mean_free_path_1e-16_ohm_m2": 12.0, "lowest_plasma_frequency_eV": 4.35, "highest_plasma_frequency_eV": 6.74, "resistivity_times_mean_free_path_along_best_axis_1e-16_ohm_m2": 8.13, "resistivity_times_mean_free_path_along_worst_axis_1e-16_ohm_m2": 15.6}, "ground_state": {"method": "r²SCAN", "program": "dft", "energy_above_hull_meV_per_atom": 17, "magnetic_order": "none"}, "notes_on_the_results": {"notes": ["The plasma frequency is 4.35 eV in the ab plane and 6.74 along c, with a root mean square of 5.27. On their own k-mesh, these sums have 0.47 states per eV and atom at the Fermi level.", "The resistivity times λ is 15.6 × 10⁻¹⁶ Ω m² in the ab plane and 8.13 along c, with a harmonic mean of 12.0.", "The remaining notes are on the crystal's structure and ground state.", "The crystal lies 17 meV per atom above another structure of this formula, one from the Materials Project in space group Fm-3m."]}, "run_times": {"this_property": ["r²SCAN single point with band energies, 5 runs (4 atoms, 576 k-points): from 15 s (bands at 115 k-points) to 25 s (bands at 660 k-points) on 4 vCPUs (Intel Xeon), summing to 1.8 min.", "BoltzTraP2, band interpolation and Boltzmann transport, 3 runs (4 atoms, 5 bands): from 10 s (660 irreducible k-points) to 15 s (276 irreducible k-points) on 4 vCPUs (AMD EPYC), summing to 40 s.", "Together these used 10 vCPU-minutes."]}}